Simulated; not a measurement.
{"material": "amorphous SiO₂/largely crystalline HfO₂ with an oxide layer of 75% B and 25% Ba", "family": "dipole layers between amorphous silica and largely crystalline hafnia", "design": {"dopant": "B", "codopant": "Ba", "share": 25}, "added_cations_1e14_per_cm2": {"B": 5.44, "Ba": 1.81}, "method": "Learned potentials made this structure. NEP89 quenched the two films, and PET-MAD relaxed them, and then, with every mass set to 25 u, melted the middle of the stack at 5000 K, held it at 3200 K for 4.5 ps, cooled it to 1400 K in 9 ps and then to 100 K, and relaxed it. r²SCAN at 500 eV (PAW, Γ point, dipole correction) then relaxed it for up to 12 steps, towards 0.12 eV/Å. Atoms tagged 0 stayed where the potentials put them, and those tagged 2 moved as one body. The undoped stacks' and crystalline oxides' values were calculated beforehand in the DFT code, with the same PAW files. A threshold shift is the vacuum step of a blank, which is the same stack with a layer of HfO₂, less this stack's.", "check_against_measurements": "This method missed its check: for six elements, differences between mean shifts were 0.32 V off, where 0.25 was allowed and predicting no change gives 0.44. That supports a large change's direction, and not its size. The other quantities are unchecked. No measured shift was compared for B. No measured shift was compared for Ba.", "limits": "There is no silicon channel, gate metal or fixed charge, and the layer was put at the interface by hand. The potentials have no explicit long-range electrostatics. PET-MAD's energies favour large dipoles more than r²SCAN's do, so it probably exaggerates differences between layers. The slab's free faces can set its gap. The melt's height is fixed by an assumed volume for each oxide, which the added thickness mostly repeats.", "note": "This is one small glass. Its step scatters from glass to glass by 0.6 to 1.2 V, depending on the layer, so only the mean of many is a prediction. A state's shares are as the DFT code divides it among the atoms, and another division would give other shares.", "zero_of_the_shifts": "The blank only adds HfO₂ to HfO₂, which should shift nothing, yet its vacuum step lies 0.26 ± 0.05 V from that of the stack with no layer, for an unknown cause. So the zero of these shifts is unsure by about that much, and those from the blank were mostly more negative than the measured ones.", "threshold_shift_of_all_cells_V": {"mean": -0.662, "standard_error": 0.083, "cells": 128, "mean_from_the_stack_with_no_layer": -0.397}, "r2SCAN": {"vacuum_step_hafnia_less_silica_eV": -0.676, "slab_gap_eV": 4.149, "highest_filled_state_shares": {"Si": 0.0, "O": 0.94, "Hf": 0.03, "B": 0.02, "Ba": 0.01}, "lowest_empty_state_shares": {"Si": 0.0, "O": 0.42, "Hf": 0.58, "B": 0.0, "Ba": 0.0}, "threshold_shift_V": -1.165, "largest_force_left_eV_per_angstrom": 0.049, "dopants": {"B": {"effective_coordination_number": 3.13, "oxygen_bond_angstrom": 1.388, "share_of_its_oxygens_on_Si": 0.18, "share_of_its_oxygens_on_Hf": 0.65}, "Ba": {"effective_coordination_number": 6.39, "oxygen_bond_angstrom": 2.769, "share_of_its_oxygens_on_Si": 0.17, "share_of_its_oxygens_on_Hf": 0.75}}, "Si_O_Si_bridges": 46, "oxygens_on_one_Si": 4, "O_O_bonds": 0}, "structure_from_the_learned_potentials": {"cell_angstrom": [10.5, 10.5, 29.0], "elements": "Si O O O O Si Si O O O Si O Si O O Si Si O Si Si O O O O O O O Si O O Si O O O O O O O Si O Si Si O O Si O Si O O O O Si O O O O Si O O O Si O O Si O O Si O O Si Si Si O O O O Hf O O Hf Hf O O O O O Hf O O O O O Hf O O O Hf O O O O O O Hf O O Hf Hf Hf O O O O O Hf O O Hf Hf Hf O O Hf O O Hf O O O O Hf Hf O O Hf O Hf O Hf Hf O Hf Hf O O B O O Ba B O O O B B O O O B Ba O B O", "tags": "1111101001001000110101010100110100111100100110101001001000011110010110111121112112111211121211222122111121221212211111122222212121221122221222221111111111111111111", "positions_angstrom": [[7.58, 2.73, 14.663], [7.133, 7.793, 12.045], [2.152, 8.227, 11.556], [7.957, 7.113, 15.392], [8.913, 3.14, 13.769], [1.683, 9.349, 5.99], [9.083, 7.205, 9.548], [3.358, 4.165, 8.586], [4.925, 0.256, 5.748], [9.187, 6.553, 11.005], [9.61, 0.079, 6.175], [5.833, 0.377, 8.215], [3.099, 1.789, 11.493], [0.012, 7.313, 8.867], [5.95, 8.423, 5.418], [5.747, 9.278, 8.485], [8.208, 2.049, 10.146], [2.197, 3.077, 11.889], [7.364, 8.308, 6.263], [6.001, 1.29, 12.242], [2.105, 6.207, 7.834], [0.151, 4.555, 12.461], [8.967, 1.576, 5.997], [7.412, 2.419, 19.946], [4.511, 8.769, 7.539], [5.672, 8.912, 10.037], [7.072, 8.589, 7.846], [4.584, 9.181, 5.945], [8.927, 8.824, 9.931], [2.388, 0.413, 11.91], [1.116, 0.447, 8.295], [4.498, 1.876, 12.288], [8.209, 4.13, 6.687], [3.106, 8.949, 5.267], [8.407, 5.425, 17.823], [2.636, 5.69, 12.297], [6.763, 1.742, 10.866], [5.947, 10.15, 12.326], [8.014, 2.541, 6.919], [8.266, 6.064, 8.587], [8.384, 6.838, 12.387], [0.682, 6.831, 7.462], [0.907, 7.991, 6.384], [0.052, 9.644, 12.004], [5.843, 8.67, 11.637], [1.533, 2.036, 8.28], [9.99, 9.947, 10.503], [8.243, 2.182, 8.491], [1.458, 4.953, 10.128], [2.145, 10.183, 7.302], [6.48, 2.259, 6.511], [1.64, 9.541, 12.366], [10.131, 0.107, 7.732], [10.202, 5.732, 6.806], [6.612, 1.982, 13.591], [7.892, 6.78, 6.093], [8.597, 5.654, 7.037], [3.987, 2.076, 7.32], [8.492, 9.428, 5.855], [8.777, 3.35, 10.983], [1.597, 4.571, 11.704], [3.574, 6.511, 10.037], [9.17, 0.827, 10.532], [5.31, 1.259, 6.952], [0.48, 10.253, 5.296], [3.469, 1.855, 9.915], [3.064, 2.584, 8.518], [0.923, 10.235, 9.731], [4.608, 7.734, 12.111], [2.675, 5.5, 9.153], [3.246, 7.044, 11.566], [9.087, 4.065, 12.411], [2.815, 0.708, 17.483], [7.16, 7.61, 19.817], [1.934, 9.155, 21.919], [3.201, 2.46, 19.457], [6.586, 6.044, 16.273], [3.09, 6.835, 17.884], [8.933, 9.155, 21.918], [2.265, 7.216, 19.767], [1.829, 3.904, 19.572], [3.685, 8.829, 23.732], [1.003, 6.773, 16.74], [3.188, 8.995, 15.965], [4.165, 7.998, 19.753], [1.93, 1.182, 21.718], [7.19, 3.807, 18.509], [0.066, 10.445, 20.104], [3.47, 5.344, 20.089], [5.434, 3.903, 21.918], [0.502, 2.328, 19.358], [8.934, 3.907, 21.921], [7.155, 9.123, 18.464], [0.566, 0.106, 17.237], [3.683, 1.136, 23.672], [0.182, 6.388, 23.682], [3.685, 10.268, 22.201], [7.139, 5.126, 20.091], [7.184, 6.387, 23.677], [1.935, 3.907, 21.916], [0.146, 5.031, 20.13], [7.141, 10.407, 20.061], [3.766, 0.052, 20.097], [5.454, 1.222, 19.57], [0.186, 3.577, 23.731], [0.298, 7.446, 19.338], [5.433, 7.682, 23.308], [0.183, 10.27, 22.202], [5.449, 6.461, 19.487], [7.182, 3.577, 23.733], [8.344, 0.366, 17.82], [0.183, 8.83, 23.731], [8.931, 1.183, 21.721], [5.67, 5.126, 17.907], [3.862, 9.015, 17.817], [5.013, 6.194, 15.108], [9.865, 8.552, 15.58], [9.15, 1.365, 19.588], [8.979, 6.518, 19.484], [8.933, 7.683, 23.308], [8.935, 6.434, 21.724], [3.685, 6.387, 23.68], [5.433, 2.431, 23.307], [5.431, 1.182, 21.721], [0.183, 1.137, 23.674], [1.941, 0.693, 19.422], [7.182, 8.828, 23.732], [2.875, 5.51, 15.829], [5.431, 6.43, 21.724], [1.421, 2.096, 16.109], [8.934, 2.432, 23.307], [1.933, 7.684, 23.311], [1.867, 4.749, 17.799], [8.869, 8.164, 18.071], [0.184, 5.022, 22.208], [5.435, 9.153, 21.915], [3.684, 5.02, 22.206], [7.184, 1.136, 23.678], [0.232, 8.542, 17.401], [7.184, 5.019, 22.206], [1.932, 6.434, 21.727], [1.934, 2.432, 23.304], [7.185, 10.27, 22.204], [3.683, 3.578, 23.731], [8.049, 5.281, 12.767], [3.665, 6.357, 15.086], [3.057, 7.333, 14.32], [9.313, 7.508, 13.517], [10.405, 4.267, 16.075], [9.059, 7.768, 14.865], [5.457, 10.269, 18.066], [5.73, 2.482, 18.063], [2.038, 9.07, 18.733], [2.735, 8.586, 14.753], [2.191, 6.038, 17.063], [8.794, 2.614, 17.697], [8.023, 1.533, 15.7], [7.043, 4.003, 15.54], [8.376, 1.473, 17.008], [3.858, 3.073, 16.491], [1.977, 9.403, 13.948], [1.562, 0.967, 16.809], [5.828, 7.704, 17.579]]}, "structure_after_r2SCAN": {"cell_angstrom": [10.5, 10.5, 29.0], "elements": "Si O O O O Si Si O O O Si O Si O O Si Si O Si Si O O O O O O O Si O O Si O O O O O O O Si O Si Si O O Si O Si O O O O Si O O O O Si O O O Si O O Si O O Si O O Si Si Si O O O O Hf O O Hf Hf O O O O O Hf O O O O O Hf O O O Hf O O O O O O Hf O O Hf Hf Hf O O O O O Hf O O Hf Hf Hf O O Hf O O Hf O O O O Hf Hf O O Hf O Hf O Hf Hf O Hf Hf O O B O O Ba B O O O B B O O O B Ba O B O", "tags": "1111101001001000110101010100110100111100100110101001001000011110010110111121112112111211121211222122111121221212211111122222212121221122221222221111111111111111111", "positions_angstrom": [[7.65, 2.503, 14.545], [7.136, 7.689, 12.001], [2.13, 8.128, 11.52], [7.962, 6.984, 15.268], [8.949, 2.972, 13.638], [1.683, 9.349, 5.99], [9.086, 7.183, 9.549], [3.358, 4.165, 8.586], [4.925, 0.256, 5.748], [9.204, 6.48, 10.975], [9.61, 0.079, 6.175], [5.833, 0.377, 8.215], [3.089, 1.703, 11.462], [0.012, 7.313, 8.867], [5.95, 8.423, 5.418], [5.747, 9.278, 8.485], [8.202, 2.002, 10.123], [2.179, 2.986, 11.859], [7.364, 8.308, 6.263], [5.992, 1.188, 12.165], [2.105, 6.207, 7.834], [0.158, 4.482, 12.419], [8.967, 1.576, 5.997], [7.42, 2.066, 19.669], [4.511, 8.769, 7.539], [5.675, 8.864, 10.018], [7.072, 8.589, 7.846], [4.584, 9.181, 5.945], [8.92, 8.794, 9.945], [2.411, 0.315, 11.882], [1.116, 0.447, 8.295], [4.499, 1.791, 12.232], [8.209, 4.13, 6.687], [3.106, 8.949, 5.267], [8.429, 5.124, 17.579], [2.672, 5.572, 12.252], [6.75, 1.66, 10.798], [5.96, 10.06, 12.289], [8.014, 2.541, 6.919], [8.266, 6.064, 8.587], [8.395, 6.745, 12.352], [0.682, 6.831, 7.462], [0.907, 7.991, 6.384], [0.06, 9.6, 11.993], [5.858, 8.584, 11.608], [1.533, 2.036, 8.28], [9.992, 9.915, 10.501], [8.243, 2.182, 8.491], [1.451, 4.915, 10.1], [2.145, 10.183, 7.302], [6.48, 2.259, 6.511], [1.645, 9.45, 12.339], [10.131, 0.107, 7.732], [10.202, 5.732, 6.806], [6.615, 1.859, 13.496], [7.892, 6.78, 6.093], [8.597, 5.654, 7.037], [3.987, 2.076, 7.32], [8.492, 9.428, 5.855], [8.758, 3.321, 10.918], [1.602, 4.491, 11.664], [3.587, 6.48, 10.036], [9.179, 0.798, 10.524], [5.31, 1.259, 6.952], [0.48, 10.253, 5.296], [3.463, 1.808, 9.889], [3.064, 2.584, 8.518], [0.92, 10.215, 9.719], [4.616, 7.674, 12.082], [2.675, 5.5, 9.153], [3.249, 6.971, 11.579], [9.1, 3.983, 12.355], [2.889, 0.447, 17.256], [7.175, 7.258, 19.586], [1.952, 8.758, 21.653], [3.233, 2.132, 19.234], [6.612, 5.822, 16.095], [3.148, 6.545, 17.658], [8.951, 8.758, 21.652], [2.297, 6.867, 19.55], [1.866, 3.565, 19.315], [3.702, 8.432, 23.466], [1.025, 6.538, 16.574], [3.272, 8.749, 15.842], [4.184, 7.645, 19.569], [1.948, 0.786, 21.452], [7.218, 3.464, 18.222], [0.062, 10.068, 19.832], [3.495, 4.984, 19.832], [5.451, 3.506, 21.652], [0.524, 2.001, 19.178], [8.952, 3.51, 21.655], [7.21, 8.78, 18.241], [0.638, -0.096, 17.158], [3.701, 0.739, 23.406], [0.2, 5.991, 23.416], [3.703, 9.871, 21.935], [7.153, 4.754, 19.829], [7.202, 5.99, 23.411], [1.952, 3.51, 21.65], [0.163, 4.678, 19.859], [7.188, 10.054, 19.816], [3.801, -0.317, 19.786], [5.482, 0.899, 19.301], [0.204, 3.18, 23.465], [0.329, 7.134, 19.187], [5.451, 7.286, 23.042], [0.2, 9.873, 21.936], [5.472, 6.106, 19.263], [7.2, 3.18, 23.467], [8.389, 0.024, 17.563], [0.2, 8.434, 23.465], [8.949, 0.786, 21.455], [5.698, 4.812, 17.658], [3.918, 8.739, 17.697], [5.045, 5.911, 14.885], [9.885, 8.434, 15.502], [9.176, 1.017, 19.35], [9.014, 6.176, 19.261], [8.951, 7.286, 23.042], [8.952, 6.037, 21.458], [3.703, 5.99, 23.414], [5.451, 2.034, 23.041], [5.449, 0.785, 21.455], [0.201, 0.74, 23.408], [1.94, 0.371, 19.168], [7.2, 8.431, 23.466], [2.873, 5.286, 15.578], [5.449, 6.033, 21.458], [1.46, 1.84, 15.907], [8.951, 2.035, 23.041], [1.95, 7.287, 23.046], [1.91, 4.478, 17.564], [8.924, 7.829, 17.906], [0.202, 4.625, 21.943], [5.452, 8.756, 21.65], [3.702, 4.624, 21.94], [7.202, 0.739, 23.412], [0.285, 8.298, 17.301], [7.202, 4.622, 21.94], [1.95, 6.037, 21.461], [1.952, 2.035, 23.038], [7.203, 9.873, 21.938], [3.701, 3.181, 23.466], [8.066, 5.188, 12.742], [3.703, 6.13, 14.876], [3.122, 7.163, 14.15], [9.354, 7.421, 13.44], [10.441, 4.043, 15.893], [9.078, 7.653, 14.789], [5.542, 9.954, 17.828], [5.739, 2.166, 17.794], [2.06, 8.747, 18.538], [2.793, 8.394, 14.641], [2.228, 5.788, 16.843], [8.866, 2.281, 17.473], [8.124, 1.237, 15.466], [7.129, 3.733, 15.469], [8.462, 1.142, 16.779], [3.89, 2.832, 16.222], [2.013, 9.253, 13.898], [1.632, 0.724, 16.622], [5.85, 7.388, 17.37]]}, "run_times": ["melt and quench of 2 cells with the learned potential PET-MAD, 64 runs (163 atoms): 2,264 to 5,945 s each on 4 vCPUs (AMD EPYC, Intel Xeon).", "r²SCAN relaxation, 128 runs (163 atoms): 100 to 1,123 s each on 16 vCPUs (AMD EPYC, Intel Xeon).", "HSE06 single point, 4 runs (163 atoms): 363 to 443 s each on 16 vCPUs (AMD EPYC)."]}